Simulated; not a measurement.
{"formula": "Ba2FeCmO6", "space_group": "Fm-3m", "property": "orbital make-up of the electronic states", "method": {"name": "r²SCAN+U (U = 2.5 eV on Fe), with Löwdin's projections of the states", "program": "our DFT code", "known_error": "In our tests on eleven compounds of Cr to Ni, VASP's U, which acts on other orbitals than our DFT code's, gave the d states 1 to 9 points more of the valence edge, in one made the lowest empty state another band's, and moved the d states' centre up by up to 0.4 eV and the anion's p down by up to 0.6 in the five where those were compared, while another choice of orbitals often changes a share by 10 to 60% of itself."}, "notes": ["Our DFT code projects the states on free atoms' orbitals, made orthogonal by Löwdin's method, and our own script averages over energy, so counts and shares are approximate.", "A shell's centre is the mean energy of the middle 80% of its filled states, over all its element's atoms, and its marks are the means around their 10% and 90% points. Its count includes its share of the bonds, so a formally empty shell has one too.", "What a shell has below the lowest energy that is counted, as in the 2s bands of N, O and F, is left out, so its count can be short.", "Energies are from the Fermi level, and states are counted down to −12 eV, or −17 for Ba 5p. A shell may have gaps between its marks, so its centre is a mean and needn't be a level. Weight in a distant band can pull a mark far out, and the centre too.", "The U lowers the filled states of the shell that it acts on and raises the empty ones, so these figures depend on its size.", "In reality the 5f states of Cm are much changed by spin–orbit coupling and by correlation, which are left out, so their figures are only a rough guide.", "Densities of states are of both spins, and are converged to about 5%, except beside narrow peaks and in dips. Those at the Fermi level are averaged over about 0.1 eV, so beside a steep edge they take in its tail.", "The rest of the states lies in shells that aren't named, such as most elements' outer s, or in no orbital, as between the atoms. Most metals' empty p shells aren't projected on, so their neighbours' counts and shares take in part of that weight.", "The empty d shell of Ba is projected on for the shares, and not for the counts.", "The d shells of Ba and Cm are wide enough to take in part of the neighbours' states, so their weight in the filled states and at the Fermi level can be too high.", "These states are calculated without spin–orbit coupling, which would split Ba 5p.", "The remaining notes are on the crystal's structure and ground state.", "Nearly all the compounds of Cm from which the hull is built are copies of like elements' compounds, so a missing competing phase is likelier than usual.", "r²SCAN+U can choose the wrong magnetic order, or give one to a crystal that really has none."], "caution": "The crystal's structure or ground state is in some doubt; see the notes after the results.", "structure": {"cell": {"a": 8.319}, "sites": [["Ba", "8c", 0.25, 0.25, 0.25], ["Fe", "4a", 0, 0, 0], ["Cm", "4b", 0.5, 0.5, 0.5], ["O", "24e", 0.2375, 0, 0]], "relaxed_in": "r²SCAN+U (U = 2.5 eV on Fe)", "starting_structure": "a guess, made by putting other elements into another crystal's structure, with its cell estimated from like compounds, by learned potentials and a fit to DFT's volumes"}, "values": {"filled_shells": {"Ba 5p": {"electrons_per_atom": 5.9, "centre_eV": -11.46, "lower_mark_eV": -11.7, "upper_mark_eV": -10.5}, "Fe 3d": {"electrons_per_atom": 5.6, "centre_eV": -6.31, "lower_mark_eV": -7.1, "upper_mark_eV": -2.7}, "Cm 6d": {"electrons_per_atom": 1.6, "centre_eV": -3.56, "lower_mark_eV": -8.4, "upper_mark_eV": -2.2}, "Cm 5f": {"electrons_per_atom": 6.9, "centre_eV": -2.17, "lower_mark_eV": -3.4, "upper_mark_eV": -0.9}, "O 2p": {"electrons_per_atom": 5.0, "centre_eV": -2.69, "lower_mark_eV": -4.8, "upper_mark_eV": -1.2}}, "states_at_the_fermi_level_per_eV_per_atom": 0.18, "mean_states_per_eV_per_atom_in_ranges_from_the_fermi_level": {"−1.5 to 0 eV": 0.58, "−0.3 to 0 eV": 0.15, "0 to 0.3 eV": 0.19, "0 to 1.5 eV": 0.13}, "shares_at_the_fermi_level_percent": {"O 2p": 53, "Cm 5f": 38, "Fe 3d": 3, "Cm 6d": 1, "the rest": 5}, "states_at_the_fermi_level_per_eV_per_atom_of_its_element": {"Ba 5d": 0.003, "Fe 3d": 0.054, "Cm 6d": 0.013, "Cm 5f": 0.7, "O 2p": 0.16}}, "ground_state": {"method": "r²SCAN+U", "program": "our DFT code", "energy_above_hull_meV_per_atom": 0, "magnetic_order": "ferromagnetic"}, "notes_on_the_results": {"notes": ["Within 1.5 eV of the Fermi level the density of states, per eV and atom and averaged over about 0.1 eV, is highest (1.66) at −1.30 eV. It stays above half of that from −2.08 to −1.02 eV, which reaches beyond those 1.5 eV. Unaveraged, it is under 0.002, as in a gap or a very light band, from about +1.22 to +1.67 eV.", "The remaining notes are on the crystal's structure and ground state.", "The electrons with a U may settle in several states, and this is the lowest that a search found in this cell.", "The crystal comes out as a metal with its U, which suits insulators: a U favours moments, and an order of charges or orbitals that would open a gap can be missed."]}, "run_times": {"this_property": ["Our DFT code, r²SCAN+U single point with density of states, 2 runs (10 atoms, 8×8×8 k-mesh, 14×14×14 k-mesh for the density of states, spin-polarised): 23 to 27 s each on 16 vCPUs (Intel Xeon).", "Of these, the runs added for the analysis of the shells (methods run: r²SCAN+U) used 6.1 vCPU-minutes.", "Of these, the runs added for the analysis of the Fermi level (methods run: r²SCAN+U) used 7.2 vCPU-minutes.", "A calculation may also rest on runs that weren't added for it."]}}